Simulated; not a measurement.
{"formula": "Zr3MoCo8", "space_group": "R3m", "property": "magnetic moments under pressure", "method": {"name": "r²SCAN, from cells of slightly less and more volume with the shape and atoms relaxed, at 0 K", "program": "dft", "known_error": "In our tests of r²SCAN on three strongly magnetic metals, the net moment's fall with pressure was within 12% of the measured one in two of them, but three times too small in YFe₂, and in 29 crystals whose d ln m/d ln V was 1 or more, another meta-GGA found no magnetic order in half, and typically differed by a factor of two in the rest."}, "notes": ["The remaining notes are on the crystal's structure and ground state.", "r²SCAN puts the magnetic metals Cr, Fe and Co too low in energy beside many of their compounds, so one that has been made can seem unstable, most of all where that element is among its competing phases.", "r²SCAN can give a metal moments that are too large, or that the real one lacks, and can choose the wrong order."], "caution": "Some of these results are doubtful; see the notes after them.", "structure": {"cell": {"a": 4.868, "c": 23.891}, "sites": [["Zr", "3a", 0, 0, 0], ["Zr", "3a", 0, 0, 0.1281], ["Zr", "3a", 0, 0, 0.5106], ["Mo", "3a", 0, 0, 0.6312], ["Co", "3a", 0, 0, 0.317], ["Co", "3a", 0, 0, 0.817], ["Co", "9b", 0.1668, 0.8332, 0.9005], ["Co", "9b", 0.1675, 0.8325, 0.4001]], "relaxed_in": "r²SCAN", "starting_structure": "a calculated one from the Alexandria database"}, "values": {"log_moment_slope_with_log_volume": 1.75, "hydrostatic_bulk_modulus_GPa": 170}, "ground_state": {"method": "r²SCAN", "program": "dft", "energy_above_hull_meV_per_atom": 75, "magnetic_order": "ferromagnetic"}, "notes_on_the_results": {"notes": ["With 2% less and more volume (steps of 0.02 in ln V), and the shape and atoms relaxed, in the same magnetic order, the pressure changes by +3.56 and −3.23 GPa, which is a bulk modulus of 170 GPa. Each 1% of volume changes a by 0.32% and c by 0.35%.", "The integral of the spin density's size, which is 1.38 μB per atom, changes by −3.47% when squeezed and by +3.54% when stretched, so d ln m/d ln V is 1.75. The net moment changes by −0.324 and +0.345 μB per formula unit.", "Its elastic constants didn't settle whether the structure is mechanically stable, and these results are for it with its symmetry kept."]}, "run_times": {"this_property": ["r²SCAN relaxation in a fixed cell, 5 runs (12 atoms, 500 k-points, spin-polarised): from 27 s (4 steps) to 94 s (3 steps) on 16 vCPUs, summing to 5.3 min."]}}